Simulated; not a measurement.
{"formula": "IrZn15", "space_group": "P-6m2", "property": "electric field gradients and quadrupole couplings", "method": {"name": "r²SCAN", "program": "dft", "known_error": "These runs use's own PAW data, which differ from the ground state's."}, "notes": ["The gradients are for atoms at rest. Vzz is the tensor's principal value of largest size. A coupling is the size of eQVzz/h, for the isotope's tabulated quadrupole moment Q (Stone, IAEA, INDC(NDS)-0833, 2021). A site's number counts its element's sites in the structure's order.", "Spin–orbit coupling is left out, which can move the gradients at and beside Ir. In our tests it moved some heavy elements' by next to nothing, and Bi's in Bi₂Se₃ by over half."], "caution": "Some of these results are doubtful; see the notes after them.", "structure": {"cell": {"a": 5.46, "c": 8.62}, "sites": [["Ir", "1a", 0, 0, 0], ["Zn", "1b", 0, 0, 0.5], ["Zn", "2h", "1/3", "2/3", 0.2584], ["Zn", "3j", 0.4966, 0.5034, 0], ["Zn", "3k", 0.5014, 0.4986, 0.5], ["Zn", "6n", 0.8339, 0.1661, 0.2476]], "relaxed_in": "r²SCAN", "starting_structure": "a calculated one from the Alexandria database"}, "values": {"sites": {"Ir": {"Vzz_1e21_V_per_m2": -2.74, "asymmetry": 0.0, "Vzz_axis": "along c", "isotope": "191Ir", "quadrupole_coupling_size_MHz": 54.1, "highest_NQR_line_MHz": 27.0}, "Zn1": {"Vzz_1e21_V_per_m2": -1.22, "asymmetry": 0.0, "isotope": "67Zn", "quadrupole_coupling_size_MHz": 3.61, "highest_NQR_line_MHz": 1.08}, "Zn2": {"Vzz_1e21_V_per_m2": -0.4, "asymmetry": 0.0, "isotope": "67Zn", "quadrupole_coupling_size_MHz": 1.19, "highest_NQR_line_MHz": 0.357}, "Zn3": {"Vzz_1e21_V_per_m2": -5.82, "asymmetry": 0.0, "isotope": "67Zn", "quadrupole_coupling_size_MHz": 17.2, "highest_NQR_line_MHz": 5.15}, "Zn4": {"Vzz_1e21_V_per_m2": -1.4, "asymmetry": 0.04, "isotope": "67Zn", "quadrupole_coupling_size_MHz": 4.12, "highest_NQR_line_MHz": 1.24}, "Zn5": {"Vzz_1e21_V_per_m2": -3.54, "asymmetry": 0.14, "isotope": "67Zn", "quadrupole_coupling_size_MHz": 10.4, "highest_NQR_line_MHz": 3.12}}}, "ground_state": {"method": "r²SCAN", "program": "dft", "energy_above_hull_meV_per_atom": 28, "magnetic_order": "none"}, "notes_on_the_results": {"notes": ["At Ir, a coarser mesh of k-points changes the gradient by 7%.", "By Löwdin's projections in the DFT code, Ir's d orbitals hold 8.65 electrons, and dxy + dx²−y² − (dxz + dyz)/2 − dz² is −0.01, with z along the axis of Vzz. These counts move charge from anions to cations, so they compare only between sites with like neighbours, and to about 0.03 electron. A positive imbalance makes Vzz more positive, but uneven p orbitals, which aren't counted, often outweigh it.", "The gradient at Ir is less sure than the known error says.", "At Zn1, Zn2, Zn3, Zn4 and Zn5, a coarser mesh of k-points may change the gradient by up to a quarter, or by 0.04 × 10²¹ V/m² where it is small."]}, "run_times": {"this_property": ["r²SCAN single point with electric field gradients (16 atoms, 1,152 k-points): 1.7 min on 4 vCPUs (Intel Xeon).", "r²SCAN single point with electric field gradients on a coarser k-mesh as a check (16 atoms, 486 k-points): 31 s on 4 vCPUs (Intel Xeon).", "r²SCAN single point (16 atoms, 1,152 k-points): 29 s on 16 vCPUs (AMD EPYC).", "Together these used 17 vCPU-minutes."]}}